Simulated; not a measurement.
{"formula": "CsAuS", "space_group": "Cmcm", "property": "lattice thermal conductivity", "of": {"temperature_K": 300}, "method": {"name": "the phonons' Boltzmann equation with three-phonon, four-phonon and isotope scattering, and wave-like tunnelling between branches, on forces from r²SCAN+rVV10", "program": "The DFT code, phono3py 4.13 and FourPhonon 1.3, with our own scripts for the force constants", "known_error": "In our test of r²SCAN near 300 K on 44 crystals that are bonded in three dimensions, it lay typically 13% above single crystals' measured values and 50% above polycrystals', and one in ten was off by a factor of 2."}, "notes": ["The crystal is taken as perfectly ordered, and any mixing of its elements on one kind of site, as in a solid solution, would usually lower the conductivity, and greatly if their masses differ widely.", "The conductivity is a mean over directions, for the perfect lattice as it is at 0 K, whether or not that survives to this temperature.", "The force constants were fitted to the forces in 156 randomly displaced supercells, with Born charges found by perturbation theory with r²SCAN.", "The strongest bonds set the cubic forces' share, which says little of a loosely held atom.", "The carriers' medians are weighted by the heat that each mode carries, and that of the free path needn't be the product of the other two. These medians follow whichever modes still carry the heat, so more scattering can raise them.", "The carriers' speed along a direction is only its part that way, and the figures that name no direction are of the mean.", "Branches are counted from the lowest at each wavevector.", "The phonons' mesh has 2,178 wavevectors, and a listed mode's share of the heat is that of all its equivalent wavevectors together. The modes nearest Γ also stand for the longer waves that the mesh misses, so their shares, and those of the lowest frequencies, depend on the mesh. The four-phonon rates are sampled at random, so the lifetime and share of a mode that is scattered mostly that way can be far off.", "Tunnelling between branches is in the conductivity, and is left out of the shares of the heat and of the medians.", "Wavevectors q are in the reciprocal axes of the conventional cell.", "The values leave out spin–orbit coupling.", "The remaining notes are on the crystal's structure and ground state.", "The gap in r²SCAN+rVV10 is typically 20 to 30% too narrow, by our tests.", "With spin–orbit coupling a gap in r²SCAN+rVV10 is usually too narrow, so it needn't be nearer the real one than the gap without."], "caution": "Some of these results are doubtful; see the notes after them.", "structure": {"cell": {"a": 6.92, "b": 8.431, "c": 6.633}, "sites": [["Cs", "4c", 0, 0.377, 0.25], ["Au", "4a", 0, 0, 0], ["S", "4c", 0, 0.8076, 0.25]], "relaxed_in": "r²SCAN+rVV10", "starting_structure": "a calculated one from the Materials Project"}, "values": {"conductivity_W_per_m_K": 1.2, "conductivity_by_axis_W_per_m_K": {"a": 1.4, "b": 0.68, "c": 1.4}, "isotopically_pure_conductivity_W_per_m_K": 1.2, "conductivity_in_100_nm_grains_W_per_m_K": 1.0, "conductivity_by_axis_within_one_100_nm_grain_W_per_m_K": {"a": 1.2, "b": 0.57, "c": 1.3}, "frequency_below_which_heat_is_carried_in_100_nm_grains_cm-1": {"50%": 30, "90%": 66}, "percent_of_heat_by_the_lowest_three_branches_in_100_nm_grains": 67, "lattice_thermal_diffusivity_mm2_per_s": 0.95, "isochoric_heat_capacity_MJ_per_m3_K": 1.22, "heat_carriers": {"median_free_path_nm": 8.5, "median_speed_km_per_s": 1.4, "median_lifetime_ps": 5.9, "percent_of_heat_capacity_that_carries_half_the_heat": 4.3}, "heat_carriers_along_the_best_direction": {"median_speed_km_per_s": 1.7, "median_lifetime_ps": 7.2, "percent_of_heat_capacity_that_carries_half_the_heat": 1.3}, "heat_carriers_along_the_worst_direction": {"median_speed_km_per_s": 1.1, "median_lifetime_ps": 7.8, "percent_of_heat_capacity_that_carries_half_the_heat": 0.77}, "frequency_below_which_heat_is_carried_cm-1": {"50%": 27, "90%": 63}, "percent_of_heat_by_frequency_cm-1": {"0 to 10": 8, "10 to 20": 22, "20 to 30": 26, "30 to 40": 17, "40 to 50": 9, "50 to 60": 6, "60 to 70": 6, "70 to 80": 2, "over 80": 4}, "percent_of_heat_by_branch": {"1": 25, "2": 26, "3": 20, "4": 7, "5": 4, "6": 4, "7 to 18": 15}, "modes_that_carry_the_most_heat": [{"branch": 2, "at": "q = (1/11, 1/9, 1/11)", "equivalent_wavevectors": 8, "frequency_cm-1": 13, "speed_km_per_s": 2.4, "lifetime_ps": 17, "percent_of_heat": 1.1}, {"branch": 1, "at": "q = (0, 1/9, 0)", "equivalent_wavevectors": 2, "frequency_cm-1": 3, "speed_km_per_s": 0.7, "lifetime_ps": 630, "percent_of_heat": 1.1}, {"branch": 3, "at": "q = (1/11, 0, 1/11)", "equivalent_wavevectors": 4, "frequency_cm-1": 13, "speed_km_per_s": 2.4, "lifetime_ps": 28, "percent_of_heat": 1.0}, {"branch": 1, "at": "q = (0, 0, 1/11)", "equivalent_wavevectors": 2, "frequency_cm-1": 4, "speed_km_per_s": 0.82, "lifetime_ps": 390, "percent_of_heat": 1.0}, {"branch": 3, "at": "q = (1/11, 1/9, 0)", "equivalent_wavevectors": 4, "frequency_cm-1": 13, "speed_km_per_s": 2.3, "lifetime_ps": 31, "percent_of_heat": 0.9}, {"branch": 2, "at": "q = (1/11, 2/9, 1/11)", "equivalent_wavevectors": 8, "frequency_cm-1": 14, "speed_km_per_s": 2.4, "lifetime_ps": 18, "percent_of_heat": 0.9}, {"branch": 1, "at": "q = (0, 1/9, 1/11)", "equivalent_wavevectors": 4, "frequency_cm-1": 5, "speed_km_per_s": 0.76, "lifetime_ps": 230, "percent_of_heat": 0.8}, {"branch": 1, "at": "q = (1/11, 0, 0)", "equivalent_wavevectors": 2, "frequency_cm-1": 3, "speed_km_per_s": 0.7, "lifetime_ps": 430, "percent_of_heat": 0.7}], "heat_capacity_weighted_anharmonic_linewidth_percent_of_frequency": 3.7, "cubic_forces_at_classical_thermal_displacements_percent_of_harmonic": 24, "four_phonon_percent_of_heat_carrying_phonons_scattering": 19, "tunnelling_percent_of_conductivity": 7}, "ground_state": {"method": "r²SCAN+rVV10", "program": "dft", "energy_above_hull_meV_per_atom": 0, "magnetic_order": "none"}, "notes_on_the_results": {"notes": ["The conductivity would be 29% higher without four-phonon scattering, and 4% lower in the relaxation-time approximation.", "Our own correction for the longest sound waves, which phono3py's mesh samples poorly, gives 5% of the conductivity.", "The grains' walls are taken to scatter every phonon. The conductivity in grains includes 0.08 W/(m K) of tunnelling, which was calculated again with the walls' scattering added to the modes' widths. The values by axis within one grain include tunnelling.", "Tunnelling isn't calculated again for the mean values without four-phonon scattering and with one isotope of each element, but is held at 0.08 W/(m K).", "By the fitted force constants, the lowest optical mode at Γ is 28 cm⁻¹, moving the atoms mostly along a, with 80% of its kinetic energy on Cs and 20% on S; and the lowest mode of the waves that double the cell, at q = (0, 0, 1/2), is 18 cm⁻¹, moving the atoms mostly along a, with 47% of its kinetic energy on Cs, 41% on Au and 12% on S. Under 40 cm⁻¹ the fit can be off by tens of cm⁻¹, and can hide a weak instability. A mode can be low because its atoms are heavy, so these shares needn't show which atom is held most loosely.", "A separate calculation of its harmonic spectrum, by frozen waves, found no imaginary mode at its own wavevectors.", "The remaining notes are on the crystal's structure and ground state.", "Learned potentials relaxed some other structures of this formula and put them higher, and DFT didn't calculate them, so one may still be lower."]}, "run_times": {"this_property": ["Drawing of randomly displaced supercells: 1 s on 4 vCPUs (Intel Xeon).", "r²SCAN+rVV10 single point, 56 runs: from 9 s (30 atoms, 2×2×2 k-mesh) to 26 s (30 atoms, 18 k-points) on 16 vCPUs (AMD EPYC), summing to 12 min.", "r²SCAN+rVV10 single point, 104 runs: from 10 s (18 atoms, 2×2×2 k-mesh) to 31 s (30 atoms, 6 k-points) on 4 vCPUs (AMD EPYC), summing to 37 min.", "r²SCAN DFPT permittivity and Born charges with their ground state (6 atoms, 72 k-points, further k-points of its own for the field's response): 25 s on 4 vCPUs (AMD EPYC).", "phono3py and FourPhonon, phonon Boltzmann transport with three-phonon scattering and randomly sampled four-phonon processes, after a fit of force constants to given forces (6 atoms, 2,178 three-phonon q-points): 5.3 min on 16 vCPUs (AMD EPYC).", "Together these used 7.0 vCPU-hours."]}}